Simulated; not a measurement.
{"formula": "LaNiSn3", "space_group": "I4mm", "property": "relaxed structure and formation energy", "method": {"name": "r²SCAN", "program": "dft", "known_error": "On alloys and other crystals with few anions or none in our tests, it missed measured formation enthalpies by 0.05 eV per atom and volumes by 1.5% on average. Its competing phases and elements may have used any of our builds. Put on one zero, their energies agreed within 0.13 meV per atom in nine of ten, but about one magnetic run in fifty ended in another state."}, "notes": ["A learned potential took the relaxation's first steps, and DFT finished it. No distortion of lower symmetry was looked for, except any that an order of spins or orbitals brings, so the crystal may be unstable against one.", "The values with spin–orbit coupling rest on a further run, with no atom moved. All the others leave it out.", "The hull is built from a list of measured and predicted phases of these elements, in the same method. Most of those were relaxed by a learned potential and then loosely by DFT, which in a few left the potential's cell as it was.", "In our tests the cohesive energies of 22 transition metals missed by 0.4 eV per atom on average, and a compound carries its elements' errors in proportion.", "The states at the Fermi level are averaged over about 0.1 eV.", "A label such as Sn1 counts that element's sites, in the structure's order.", "The formation energy is relative to double hcp La, ferromagnetic fcc Ni and grey Sn.", "r²SCAN puts grey tin, the reference for Sn, about 0.1 eV per atom too far below white tin, the metal (against the real difference in Mehl et al., arXiv:2010.07168). So a metal's formation energy can be about 0.1 eV too high for each Sn atom, as our fit to measured intermetallics also finds, with a wide scatter. That changes its energy above the hull only where elemental Sn is a competing phase."], "values": {"formation_energy_eV_per_atom": -0.525, "energy_above_hull_meV_per_atom": 61, "cohesive_energy_eV_per_atom": 4.2, "band_gap_eV": 0.0, "states_at_fermi_level_per_eV_per_atom": 0.26, "unenhanced_sommerfeld_coefficient_mJ_per_K2_per_mol_of_atoms": 0.62, "density_g_per_cm3": 7.64, "volume_Å3_per_atom": 24.07, "magnetic_order": "none", "formation_energy_with_spin_orbit_eV_per_atom": -0.524, "band_gap_with_spin_orbit_eV": 0.0, "states_at_fermi_level_with_spin_orbit_per_eV_per_atom": 0.27, "dimensions_of_bonding": 3, "is_polar": true, "nearest_neighbours_Å": {"Ni–Sn": 2.48, "La–Ni": 3.38}, "neighbours": {"La": "1 Ni at 3.38 Å and 12 Sn (4 at 3.43, 4 at 3.47 and 4 at 3.65 Å)", "Ni": "5 Sn (1 at 2.48 and 4 at 2.54 Å) and 1 La at 3.38 Å", "Sn1": "1 Ni at 2.48 Å, 4 Sn at 3.07 Å and 4 La at 3.43 Å", "Sn2": "2 Ni at 2.54 Å (140° apart), 6 Sn (2 at 3.07 and 4 at 3.38 Å) and 4 La (2 at 3.47 and 2 at 3.65 Å)"}, "lowest_mixture_of_other_formulas": [{"formula": "La2NiSn6", "space_group": "Amm2", "share_of_atoms": 0.6, "formation_energy_eV_per_atom": -0.576, "structure_is_from": "Alexandria"}, {"formula": "LaNiSn2", "space_group": "Cmcm", "share_of_atoms": 0.267, "formation_energy_eV_per_atom": -0.698, "structure_is_from": "the Materials Project"}, {"formula": "NiSn", "space_group": "P6_3/mmc", "share_of_atoms": 0.133, "formation_energy_eV_per_atom": -0.21}], "energy_above_that_mixture_meV_per_atom": 35}, "structure": {"cell": {"a": 4.782, "c": 10.527}, "sites": [["La", "2a", 0, 0, 0], ["Ni", "2a", 0, 0, 0.3209], ["Sn", "2a", 0, 0, 0.5562], ["Sn", "4b", 0, 0.5, 0.2384]], "relaxed_in": "r²SCAN", "before_relaxation": {"source": "a calculated one from the Open Quantum Materials Database", "space_group": "I4mm", "cell": {"a": 4.801, "c": 10.558}, "sites": [["La", "2a", 0, 0, 0], ["Ni", "2a", 0, 0, 0.3265], ["Sn", "2a", 0, 0, 0.5617], ["Sn", "4b", 0, 0.5, 0.2431]]}}, "notes_on_the_results": {"notes": ["The crystal lies 61 meV per atom above another structure of this formula, one from OQMD in space group Cmmm. That structure has a formation energy of −0.586 eV per atom and 24.4 Å³ per atom, and is listed with 10 atoms in its primitive cell. On its own mesh of k-points, that structure's gap is zero in r²SCAN.", "The relaxed crystal is itself among the listed phases, one built by analogy with a form of LaNiGe₃.", "No lower state came from starting with parallel or opposed spins."]}, "run_times": {"relaxation_and_ground_state": ["The learned potential PET-OMat, first guess at the structure, which DFT may not use (5 atoms): 11 s on 4 vCPUs (AMD EPYC).", "r²SCAN single point, 8 runs: from 10 s (5 atoms, 256 k-points, light settings) to 37 s (10 atoms, 128 k-points, spin-polarised, light settings) on 4 vCPUs, summing to 3.1 min.", "r²SCAN single point (10 atoms, 128 k-points, spin-polarised, light settings): 7 s on 16 vCPUs (AMD EPYC).", "r²SCAN relaxation (5 atoms, 400 k-points, 5 steps): 12 s on 4 vCPUs (AMD EPYC).", "r²SCAN relaxation (5 atoms, 864 k-points, 4 steps): 7 s on 16 vCPUs (AMD EPYC).", "r²SCAN single point with band energies (5 atoms, 400 k-points, bands at 199 k-points): 16 s on 4 vCPUs (AMD EPYC).", "r²SCAN single point with density of states (5 atoms, 147 k-points, 1,176-point k-mesh for the density of states): 27 s on 4 vCPUs (Intel Xeon).", "r²SCAN+SOC single point with density of states (5 atoms, 147 k-points, 1,176-point k-mesh for the density of states): 13 s on 16 vCPUs (AMD EPYC).", "Together these used 24 vCPU-minutes."]}}